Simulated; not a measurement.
{"formula": "Ca10Al6Si13N30", "space_group": "P1", "property": "effective masses", "method": {"name": "r²SCAN without spin–orbit coupling or phonons, as the bare bands' conductivity masses, averaged over each edge's carriers at 300 K", "program": "The DFT code and BoltzTraP2 26.3.1", "known_error": "We have no test on bands as narrow as its holes', whose masses depend strongly on the functional, and whose real carriers often hop as small polarons, while in our tests the electrons' masses of 12 semiconductors were 8% off HSE06's."}, "notes": ["A carrier's mass is the harmonic mean over directions.", "The distance to the next band is the least at one k-point, among the states within 0.1 eV of the edge.", "A density-of-states mass gives the effective density of states at 300 K, and can lie under the conductivity mass where a band isn't parabolic.", "Values are capped at 50 mₑ. A heavier mass is only rough, and the interpolation's noise can make it far too light.", "Coordinates of k are in the reciprocal axes of the conventional cell.", "The remaining notes are on the crystal's structure and ground state.", "The gap in r²SCAN is typically 20 to 30% too narrow, by our tests."], "values": {"electron_mass_mₑ": 1.6, "electron_masses_by_direction_mₑ": {"at 20° from b": 0.89, "at 20° from a": 1.4, "normal to the ab plane": "over 50"}, "electron_density_of_states_mass_mₑ": 1.6, "effective_density_of_conduction_states_at_300_K_per_cm3": 4.9e+19, "conduction_bottom_at": "Γ", "distance_to_the_next_conduction_band_eV": 0.24, "hole_mass_mₑ": 23, "hole_masses_by_direction_mₑ": {"at 2° from [1−10]": 8.8, "at 8° from [110]": "over 50", "normal to the ab plane": "over 50"}, "hole_density_of_states_mass_mₑ": 10, "effective_density_of_valence_states_at_300_K_per_cm3": 8e+20, "valence_top_at": "near k = (0.18, 0.12, −0.16)", "distance_to_the_next_valence_band_eV": 0.05}, "structure": {"cell": {"a": 5.025, "b": 5.619, "c": 24.46, "alpha": 84.85, "beta": 89.87, "gamma": 90.02}, "sites": [["Ca", "1a", 0, 0, 0], ["Ca", "1a", 0.0052, 0.1808, 0.6017], ["Ca", "1a", 0.0013, 0.7305, 0.3729], ["Ca", "1a", 0.4627, 0.0035, 0.2176], ["Ca", "1a", 0.504, 0.2263, 0.8038], ["Ca", "1a", 0.5022, 0.6344, 0.0114], ["Ca", "1a", 0.5102, 0.8162, 0.6018], ["Ca", "1a", 0.4942, 0.3952, 0.3962], ["Ca", "1a", 0.9844, 0.4304, 0.2159], ["Ca", "1a", 1.0006, 0.6101, 0.8048], ["Al", "1a", 0.0319, 0.0472, 0.8743], ["Al", "1a", 0.5303, 0.7881, 0.7336], ["Al", "1a", 0.5253, 0.1208, 0.076], ["Al", "1a", 0.5331, 0.3172, 0.6716], ["Al", "1a", 0.5332, 0.7241, 0.8772], ["Al", "1a", 0.528, 0.8916, 0.4711], ["Si", "1a", 0.0191, 0.9275, 0.1348], ["Si", "1a", 0.0296, 0.5126, 0.9386], ["Si", "1a", 0.0273, 0.4359, 0.077], ["Si", "1a", 0.04, 0.1071, 0.7321], ["Si", "1a", 0.0415, 0.6285, 0.6716], ["Si", "1a", 0.0331, 0.6798, 0.5321], ["Si", "1a", 0.0338, 0.2016, 0.4719], ["Si", "1a", 0.4908, 0.9509, 0.3344], ["Si", "1a", 0.497, 0.4998, 0.2795], ["Si", "1a", 0.5169, 0.5961, 0.1392], ["Si", "1a", 0.5252, 0.2023, 0.9362], ["Si", "1a", 0.528, 0.3683, 0.5325], ["Si", "1a", 0.9773, 0.2507, 0.3345], ["N", "1a", -0.007, 0.303, 0.4057], ["N", "1a", 0.3151, 0.2385, 0.3122], ["N", "1a", 0.3433, 0.7444, 0.2981], ["N", "1a", 0.3644, 0.8722, 0.12], ["N", "1a", 0.3765, 0.6049, 0.6832], ["N", "1a", 0.3754, 0.0878, 0.7185], ["N", "1a", 0.3708, 0.4848, 0.9257], ["N", "1a", 0.3667, 0.4082, 0.0943], ["N", "1a", 0.3753, 0.6486, 0.5207], ["N", "1a", 0.3731, 0.1828, 0.4897], ["N", "1a", 0.3938, 0.0238, 0.8896], ["N", "1a", 0.4548, 0.8381, 0.4021], ["N", "1a", 0.4871, 0.0718, 0.002], ["N", "1a", 0.4887, 0.4892, 0.2071], ["N", "1a", 0.5034, 0.6554, 0.8049], ["N", "1a", 0.5083, 0.2462, 0.599], ["N", "1a", 0.8064, 0.014, 0.3204], ["N", "1a", 0.8089, 0.489, 0.3058], ["N", "1a", 0.8673, 0.2545, 0.9208], ["N", "1a", 0.8608, 0.636, 0.1182], ["N", "1a", 0.8759, 0.4093, 0.5156], ["N", "1a", 0.8965, 0.836, 0.7127], ["N", "1a", 0.8995, 0.3442, 0.6884], ["N", "1a", 0.8962, 0.7449, 0.8968], ["N", "1a", 0.8984, 0.1472, 0.0831], ["N", "1a", 0.8908, 0.922, 0.4938], ["N", "1a", 0.9626, 0.0135, 0.1959], ["N", "1a", 0.9865, 0.1507, 0.8001], ["N", "1a", 0.9894, 0.724, 0.6018], ["N", "1a", 0.9958, 0.5585, 0.0083]], "relaxed_in": "r²SCAN", "starting_structure": "a calculated one from the Materials Project"}, "ground_state": {"method": "r²SCAN", "program": "dft", "energy_above_hull_meV_per_atom": 63, "magnetic_order": "none"}, "notes_on_the_results": {"notes": ["Electrons, whose edge lies at Γ: 0.89 mₑ at 20° from b, 1.37 at 20° from a and 71000 normal to the ab plane, with a harmonic mean of 1.62. Their density-of-states mass, with all bands and valleys, is 1.56 mₑ. At the edge's own wavevector, the next band lies 0.27 eV higher. Among the states within 0.1 eV of the edge, that vertical distance falls to about 0.24 eV.", "Holes, whose edge lies at a point near k = (0.18, 0.12, −0.16): 8.82 mₑ at 2° from [1−10], 57 at 8° from [110] and 86000 normal to the ab plane, with a harmonic mean of 22.9. Their density-of-states mass, with all bands and valleys, is 10.1 mₑ. At the edge's own wavevector, the next band lies 0.24 eV lower. Among the states within 0.1 eV of the edge, that vertical distance falls to about 0.05 eV."]}, "run_times": {"this_property": ["r²SCAN single point with band energies, 6 runs (59 atoms, 18 k-points): from 22 s (bands at 2 k-points) to 4.5 min (bands at 320 k-points) on 16 vCPUs (AMD EPYC), summing to 16 min.", "BoltzTraP2, band interpolation and Boltzmann transport (59 atoms, 7 bands, 391 irreducible k-points): 4 s on 4 vCPUs (AMD EPYC).", "Together these used 4.2 vCPU-hours."]}}